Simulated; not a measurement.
{"formula": "KAu2UI8", "space_group": "P-1", "property": "magnetic ground state among collinear orders", "method": {"name": "r²SCAN+rVV10", "program": "dft", "known_error": "On compounds of Ce, Yb and the actinides in our tests, it told rightly whether a magnet has a net moment or is an antiferromagnet in 29 of 41, and gave moments to 30 of 43 that have no magnetic order. Its competing phases and elements may have used any of our builds. Put on one zero, their energies agreed within 0.13 meV per atom in nine of ten, but about one magnetic run in fifty ended in another state."}, "notes": ["The moments are spins alone, and a site's is that within a sphere whose radius is about 0.4 of its atom's shortest bond.", "A label such as I1 counts that element's sites, in the structure's order.", "The values with spin–orbit coupling rest on a further run, with no atom moved and the spins started along c. All the others leave it out. A small change in an actinide's spin doesn't show that the coupling matters little.", "A partly filled 5f shell has several states in r²SCAN, and a calculation can end in one that is up to 0.1 eV per atom above the lowest, with another gap and another ranking of the magnetic orders.", "The moments on uranium are the spins alone, without the orbital moment, which opposes the spin and is usually as large or larger. The real moments on uranium, and their order, may be quite different, or they may vanish.", "r²SCAN puts the filled 5f levels of uranium too high and the empty ones too low, so the real gap may be much wider than r²SCAN's, as it was by 1.5 to 2 eV in our tests of three dioxides."], "caution": "Some of these results are doubtful; see the notes after them.", "structure": {"cell": {"a": 7.375, "b": 7.98, "c": 9.497, "alpha": 76.64, "beta": 89.55, "gamma": 64.11}, "sites": [["K", "1a", 0, 0, 0], ["Au", "2i", 0.0653, 0.5739, 0.7556], ["U", "1b", 0, 0, 0.5], ["I", "2i", 0.2175, 0.2452, 0.4633], ["I", "2i", 0.2879, 0.7529, 0.3347], ["I", "2i", 0.2682, 0.2588, 0.9614], ["I", "2i", 0.3047, 0.7718, 0.7574]], "relaxed_in": "r²SCAN+rVV10", "starting_structure": "a calculated one from the Alexandria database"}, "values": {"magnetic_order": "antiferromagnetic", "kind_of_order_is_decided_in_this_method": true, "net_moment_μB_per_formula_unit": 0.0, "site_moments_μB": {"Au": [0.04, -0.04], "U": [1.64, -1.64], "I1": [0.05, -0.05], "I2": [0.07, -0.07], "I4": [0.07, -0.07]}, "with_spin_orbit": {"sizes_of_spin_moments_μB": {"U": 1.46}}, "without_it_on_the_same_k_points": {"sizes_of_spin_moments_μB": {"U": 1.64}}, "list_of_orders": [{"order": "the ground state's order (spins opposed in all of the U–U pairs at 7.38 Å, none at 7.98 Å and none at 9.50 Å)", "energy_meV_per_magnetic_atom": -4.4}, {"order": "spins opposed in all of the U–U pairs at 7.38 Å, none at 7.98 Å and all at 9.50 Å", "energy_meV_per_magnetic_atom": -3.6}, {"order": "spins opposed in all of the U–U pairs at 7.38 Å, all at 7.98 Å and all at 9.50 Å", "energy_meV_per_magnetic_atom": -3.3}, {"order": "spins opposed in all of the U–U pairs at 7.38 Å, all at 7.98 Å and none at 9.50 Å", "energy_meV_per_magnetic_atom": -3.2}, {"order": "parallel spins", "energy_meV_per_magnetic_atom": 0}]}, "ground_state": {"method": "r²SCAN+rVV10", "program": "dft", "energy_above_hull_meV_per_atom": 58}, "notes_on_the_results": {"notes": ["By their coarse meshes of k-points, the list's energies can be several meV off.", "The crystal's relaxation moved far from the starting structure.", "Spins are opposed in all of the U–U pairs at 7.38 Å and in none at 7.98 Å. The spins form alternating (100) layers, 6.6 Å apart. With its spins parallel, the net moment is 1.00 μB per formula unit, which counts the spin outside the spheres too.", "This is the lowest state found from 13 collinear starts. The list's distances and energies, per U, are from rougher runs with fewer k-points, on the structure relaxed from parallel spins. With the full k-points, and relaxed only where that promised a gain, this state lies 4.4 meV per U below parallel spins. Relaxing this order promised next to no gain, so its structure is the one to which the parallel start relaxed. The list leaves out further states, from −1.0 up.", "The ground state's band edges weren't searched for again with spin–orbit coupling, so its gap with that may be too wide."]}}